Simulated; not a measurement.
{"formula": "La2ZnIrO6", "space_group": "P2_1/c", "property": "Raman spectrum", "method": {"name": "harmonic modes at Γ, from force constants by displacements in r²SCAN", "program": "The DFT code, with our own scripts for the modes and their symmetries", "known_error": "In our tests on 11 magnets with a gap, ten of them with a U, half of 62 measured Raman lines were met within 1.2%, and nine in ten within 3.8%."}, "notes": ["Only a few kinds of bond are examined in naming a mode's motion, so it may also stretch others.", "Scattering by magnons is left out.", "The values leave out spin–orbit coupling.", "The remaining notes are on the crystal's structure and ground state.", "The magnetic orders were compared without spin–orbit coupling, which is strong on Ir, and can change which is lowest.", "r²SCAN can choose the wrong magnetic order, or give one to a crystal that really has none."], "caution": "The crystal's structure or ground state is in some doubt; see the notes after the results.", "values": {"lines_allowed_by_symmetry": 24, "strongest_line_cm-1": null, "strongest_line_percent_of_area": null, "strongest_line_efficiency_1e-9_per_cm_per_sr": null, "total_efficiency_1e-9_per_cm_per_sr": null, "lines": [{"frequency_cm-1": 86, "symmetry": "Ag", "kinetic_energy_and_motion": "La 93%"}, {"frequency_cm-1": 90, "symmetry": "Bg", "kinetic_energy_and_motion": "La 96%"}, {"frequency_cm-1": 133, "symmetry": "Ag", "kinetic_energy_and_motion": "La 93%"}, {"frequency_cm-1": 138, "symmetry": "Ag", "kinetic_energy_and_motion": "La 90%"}, {"frequency_cm-1": 149, "symmetry": "Bg", "kinetic_energy_and_motion": "La 94%"}, {"frequency_cm-1": 154, "symmetry": "Bg", "kinetic_energy_and_motion": "La 84%, O 16%"}, {"frequency_cm-1": 187, "symmetry": "Bg", "kinetic_energy_and_motion": "O 92%"}, {"frequency_cm-1": 200, "symmetry": "Ag", "kinetic_energy_and_motion": "O 82%, La 18%"}, {"frequency_cm-1": 207, "symmetry": "Bg", "kinetic_energy_and_motion": "O 99%"}, {"frequency_cm-1": 236, "symmetry": "Ag", "kinetic_energy_and_motion": "O 98%"}, {"frequency_cm-1": 258, "symmetry": "Ag", "kinetic_energy_and_motion": "O 99%"}, {"frequency_cm-1": 296, "symmetry": "Bg", "kinetic_energy_and_motion": "O 92%"}, {"frequency_cm-1": 315, "symmetry": "Ag", "kinetic_energy_and_motion": "O 98%"}, {"frequency_cm-1": 350, "symmetry": "Bg", "kinetic_energy_and_motion": "O 93%"}, {"frequency_cm-1": 362, "symmetry": "Ag", "kinetic_energy_and_motion": "O 99%"}, {"frequency_cm-1": 364, "symmetry": "Bg", "kinetic_energy_and_motion": "O 98%"}, {"frequency_cm-1": 375, "symmetry": "Ag", "kinetic_energy_and_motion": "O 100%"}, {"frequency_cm-1": 424, "symmetry": "Bg", "kinetic_energy_and_motion": "O 100%"}, {"frequency_cm-1": 523, "symmetry": "Ag", "kinetic_energy_and_motion": "O 100%; stretches Ir–O and Zn–O"}, {"frequency_cm-1": 544, "symmetry": "Bg", "kinetic_energy_and_motion": "O 100%; stretches Ir–O"}, {"frequency_cm-1": 552, "symmetry": "Ag", "kinetic_energy_and_motion": "O 100%; stretches Ir–O and Zn–O"}, {"frequency_cm-1": 592, "symmetry": "Bg", "kinetic_energy_and_motion": "O 100%; stretches Ir–O and Zn–O"}, {"frequency_cm-1": 636, "symmetry": "Bg", "kinetic_energy_and_motion": "O 100%; stretches Ir–O and Zn–O"}, {"frequency_cm-1": 668, "symmetry": "Ag", "kinetic_energy_and_motion": "O 100%; stretches Ir–O and Zn–O"}], "optical_modes_by_where_symmetry_allows_them": {"Raman": "12Ag + 12Bg", "infrared": "17Au + 16Bu"}}, "structure": {"cell": {"a": 5.59, "b": 5.723, "c": 9.631, "beta": 125.12}, "sites": [["La", "4e", 0.2348, 0.0523, 0.7487], ["Zn", "2a", 0, 0, 0], ["Ir", "2d", 0.5, 0, 0.5], ["O", "4e", 0.1552, 0.2052, 0.4516], ["O", "4e", 0.2588, 0.7132, 0.4543], ["O", "4e", 0.3427, 0.0193, 0.2542]], "relaxed_in": "r²SCAN", "starting_structure": "a calculated one from the Materials Project"}, "ground_state": {"method": "r²SCAN", "program": "dft", "energy_above_hull_meV_per_atom": 12, "magnetic_order": "ferromagnetic", "kind_of_order_is_decided_in_this_method": false}, "notes_on_the_results": {"notes": ["The lines' areas aren't calculated. The DFT code gives a magnet's only in a GGA, and in PBEsol without a U this one has no gap, or almost none.", "A separate calculation of its harmonic spectrum, by frozen waves, found no imaginary mode at its own wavevectors.", "The remaining notes are on the crystal's structure and ground state.", "The magnetic order is undecided, since the lowest states are too close to rank with confidence.", "The gap depends on the order: in r²SCAN and on the same k-points, another state, with opposed spins and no net moment, has a gap that is 0.16 eV wider.", "Without a U, the gap in r²SCAN of a compound with moments on an open d shell can be several times too narrow."]}, "run_times": {"this_property": ["r²SCAN finite-difference Γ-point phonons with their ground state (20 atoms, 150 k-points, spin-polarised): 40 min on 16 vCPUs (Intel Xeon).", "PBEsol single point (20 atoms, 36 k-points, spin-polarised): 19 s on 4 vCPUs (Intel Xeon).", "Together these used 11 vCPU-hours."]}}